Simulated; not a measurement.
{"formula": "SrCaB5O9Cl·H2O", "space_group": "P1", "property": "piezoelectric response", "method": {"name": "r²SCAN, from the Berry phases and stresses of strained cells, the Born charges and the vibrations at Γ, at 0 K", "program": "dft", "known_error": "In our tests of r²SCAN on three crystals like wurtzite, d₃₃ was 2 to 20% from the measured one, and a soft crystal's coefficients, or those whose electrons' and atoms' parts largely cancel, can be much further off."}, "notes": ["The H nuclei's zero-point motion is left out, and can change the response greatly where a hydrogen bond is short or a group of atoms turns easily.", "The coefficients are the independent ones of one domain, in Voigt's notation, with x along a and y in the plane of a and b. e is for a held strain, and d for a free crystal. Both change sign in the inverted crystal.", "The remaining notes are on the crystal's structure and ground state.", "The gap in r²SCAN is typically 20 to 30% too narrow, by our tests."], "values": {"largest_longitudinal_e_C_per_m2": 1.02, "largest_longitudinal_d_pC_per_N": 9.6, "largest_shear_d_pC_per_N": 18.2, "size_of_hydrostatic_d_pC_per_N": 6.5, "largest_longitudinal_g_mV_m_per_N": 111, "largest_thickness_coupling_k2_percent": 9.9, "largest_shear_thickness_coupling_k2_percent": 11.6, "largest_clamped_film_e31f_C_per_m2": 1.88, "largest_harvesting_figure_GPa": 23.7, "e_C_per_m2": {"e11": 0.31, "e12": 0.04, "e13": 0.24, "e14": -0.16, "e15": -0.06, "e16": -0.14, "e21": -1.59, "e22": 0.71, "e23": -0.7, "e24": 0.24, "e25": 0.09, "e26": 0.16, "e31": -0.13, "e32": -0.07, "e33": 0.79, "e34": -0.11, "e35": 0.09, "e36": -0.07}, "d_pC_per_N": {"d11": 1.2, "d12": -0.4, "d13": 1.5, "d14": -5.5, "d15": -1.0, "d16": -1.8, "d21": -9.5, "d22": 9.3, "d23": -4.6, "d24": 5.7, "d25": 1.4, "d26": 2.9, "d31": -1.8, "d32": -1.3, "d33": 6.8, "d34": -4.2, "d35": 2.2, "d36": -1.2}}, "structure": {"cell": {"a": 6.384, "b": 6.463, "c": 6.602, "alpha": 76.87, "beta": 61.28, "gamma": 60.75}, "sites": [["Sr", "1a", -0.0085, 0.0192, -0.0017], ["Ca", "1a", 0.6705, 0.5347, 0.4598], ["H", "1a", 0.1168, 0.4171, 1.0094], ["H", "1a", 0.8805, 0.5882, -0.0495], ["B", "1a", 0.1889, 0.4231, 0.4506], ["B", "1a", 0.3235, 0.0135, 0.3416], ["B", "1a", 0.5355, 0.9667, 0.89], ["B", "1a", 0.569, 0.0933, 0.4929], ["B", "1a", 0.9751, 0.8628, 0.5511], ["O", "1a", 0.1272, 0.2626, 0.4169], ["O", "1a", 0.2232, 0.853, 0.5085], ["O", "1a", 0.3546, 0.9812, 0.1133], ["O", "1a", 0.4194, 0.3521, 0.4667], ["O", "1a", 0.4331, 0.0264, 0.7319], ["O", "1a", 0.5803, 0.9601, 0.3308], ["O", "1a", 0.8051, 0.8834, 0.8151], ["O", "1a", 0.829, 0.062, 0.4409], ["O", "1a", 0.9358, 0.4496, 0.0447], ["O", "1a", 0.9959, 0.6497, 0.4811], ["Cl", "1a", 0.4663, 0.4813, 0.9254]], "relaxed_in": "r²SCAN", "starting_structure": "a measured one from the Crystallography Open Database"}, "ground_state": {"method": "r²SCAN", "program": "dft", "energy_above_hull_meV_per_atom": 0, "magnetic_order": "none"}, "notes_on_the_results": {"notes": ["Elastic constants, with the atoms free and no field: C₁₁ = 199, C₁₂ = 58.2, C₁₃ = 46.7, C₂₂ = 154, C₂₃ = 41.9, C₃₃ = 146, C₄₄ = 29.3, C₅₅ = 63.4 and C₆₆ = 62.5 GPa, among others.", "The longitudinal e is largest in size along (x, y, z) = (0.23, −0.33, 0.91), at +1.02 C/m². Of that, −0.04 comes from the electrons with the atoms held, and +1.06 from the atoms' shifts.", "A plate's most nearly longitudinal thickness vibration has a coupling k² of up to 9.9%, with the plate's normal along (x, y, z) = (0.17, −0.32, 0.93). Along it, the static permittivity with the cell held is 8.5, and the stiffness against stretching is 126 GPa. A shear thickness vibration's k² is up to 11.6%, with the normal along (x, y, z) = (0.07, −0.80, 0.59). Its motion is along (x, y, z) = (0.18, 0.50, 0.85), with an e of 0.90 C/m² in size and a stiffness at zero field of 51.1 GPa. The static permittivity along that normal is 13.7.", "In a film that its substrate holds in the plane, the transverse coefficient e₃₁,f, which is the charge on its faces for a stretch in the plane, is up to 1.88 C/m² in size, with the film's normal along (x, y, z) = (0.04, 1.00, 0.09). With that normal, e₃₁,f is −1.88 C/m² for a stretch along (x, y, z) = (0.99, −0.02, −0.14), against −0.85 for one across that. Of the −1.88, +0.20 comes from the electrons with the atoms held, and −2.08 from the atoms' shifts, to which the vibration at 47 cm⁻¹ (63% Sr, 16% Cl and 15% O, by kinetic energy) gives −1.54. The harvesting figure e₃₁,f²/ε is up to 23.7 GPa, with the normal along (x, y, z) = (0.07, 0.98, 0.16), where e₃₁,f is 1.86 C/m² in size and the film's relative permittivity is 16.5.", "In size, the largest longitudinal d is 9.6 pC/N, along (x, y, z) = (0.04, 0.99, 0.09). The largest voltage coefficient g of a plate with electrodes on its faces, which is d over the free crystal's permittivity, both along its normal, is 111 mV m/N, along (x, y, z) = (0.11, −0.17, 0.98). The largest shear coefficient of any cut is 18.2 pC/N in size, with the field along (x, y, z) = (0.21, −0.86, 0.47), and the shear in a plane that contains the field. The hydrostatic coefficient, which is the polarisation that an equal pressure on all sides gives, is 6.5 pC/N in size."]}, "run_times": {"this_property": ["r²SCAN DFPT Γ-point phonons, permittivity and Born charges with their ground state (20 atoms, 4×4×4 k-mesh, further k-points of its own for the field's response): 64 s on 16 vCPUs (Intel Xeon).", "r²SCAN single point with Berry-phase polarisation, 13 runs (20 atoms, 4×4×4 k-mesh): 17 to 25 s each on 4 vCPUs (Intel Xeon), summing to 4.7 min.", "Together these used 36 vCPU-minutes."]}}